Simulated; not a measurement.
{"formula": "Sn2Ta2O7", "space_group": "Fd-3m", "property": "refractive index and optical absorption", "method": {"name": "r²SCAN by independent particles, moved to HSE06's gap, without excitons, local fields, phonons or spin–orbit coupling", "program": "dft", "known_error": "In our tests on 54 crystals with direct gaps over 1.2 eV, it missed the refractive index measured below the gap by 3% on average, while Abbe numbers were about a quarter too high, and absorption near the edge was often only half the measured."}, "notes": ["The onsets share the error of HSE06's gap. In our tests on 25 oxides of early transition metals to which it gave 2 to 4 eV, HSE06 missed the measured gap, mostly an edge of absorption, by 0.4 eV on average, and was usually too wide.", "The remaining notes are on the crystal's structure and ground state.", "The gap in r²SCAN is typically 20 to 30% too narrow, by our tests."], "caution": "Some of these results are doubtful; see the notes after them.", "structure": {"origin_choice": 2, "cell": {"a": 10.629}, "sites": [["Sn", "16c", 0, 0, 0], ["Ta", "16d", 0.5, 0.5, 0.5], ["O", "8a", 0.125, 0.125, 0.125], ["O", "48f", 0.4377, 0.125, 0.125]], "relaxed_in": "r²SCAN", "starting_structure": "a calculated one from the Materials Project"}, "values": {"refractive_index_at_long_wavelengths": 2.55, "electronic_permittivity": 6.51, "refractive_index_at_589_nm": 2.89, "abbe_number": null, "onset_of_direct_absorption_at_1_per_μm_eV": 2.46, "onset_above_band_gap_eV": 0.15, "onset_of_direct_absorption_at_10_per_μm_eV": 2.49, "direct_absorption_at_589_nm_per_μm": 0, "efficiency_of_an_ideal_solar_cell_0.5_μm_thick_by_direct_absorption_percent": 12.3}, "ground_state": {"method": "r²SCAN", "program": "dft", "energy_above_hull_meV_per_atom": 137, "magnetic_order": "none"}, "notes_on_the_results": {"notes": ["Every transition is moved up by 0.66 eV, which makes the least direct gap 2.46 eV, as in HSE06. The band gap in HSE06 is 2.31 eV, and without phonons nothing is absorbed between the two.", "The transition across r²SCAN's least direct gap, at L, is weak: its Kane energy 2|p|²/m is 0.14 eV, as a mean over polarisations. Several states lie at each end, and the Kane energy is summed over those at one end. The first transition at that point whose mean Kane energy is 1 eV or more lies 1.24 eV higher. But absorption is strong just above that gap, so the transition across the least direct gap doesn't describe the edge.", "Up to 9 eV, the mean ε₂, smoothed, has peaks of 6.9 at 2.6 eV, 4.6 at 4.3 eV, 12 at 6.2 eV and 5.5 at 8.5 eV.", "The index rises by 1.0645 from 656 to 486 nm, for an Abbe number of 1.8, which doesn't count, since the crystal absorbs at or near those wavelengths.", "Sunlight (AM1.5G) offers 8.8 mA/cm² above the band gap of 2.31 eV, of which a film 500 nm thick on a mirror, with no reflection at its front, absorbs 6.7 by direct transitions. With only the radiative loss of a perfect absorber with that gap, a film's efficiency would be 12.3%.", "Spin–orbit coupling, which is left out, narrows the least direct gap by 0.16 eV, and may move the onsets by as much."]}, "run_times": {"this_property": ["HSE06 single point with band energies (22 atoms, 3×3×3 k-mesh, bands at 3 k-points): 15 s on 16 vCPUs (AMD EPYC).", "r²SCAN single point with independent-particle optics, 2 runs (22 atoms, 4×4×4 k-mesh): 13 s (1 k-point for the optics, 52 empty bands) and 2.5 min (85 empty bands) on 4 vCPUs (AMD EPYC).", "Together these used 15 vCPU-minutes."]}}